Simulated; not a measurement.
{"material": "amorphous Ga₀.₇La₀.₃O₁.₅ on 4H-SiC", "family": "amorphous insulators on GaN and silicon carbide", "design": {"channel": "4H-SiC", "host": "Ga", "guest": "La", "share": 0.3, "nitrogen": 0}, "what": "band alignment of amorphous Ga₀.₇La₀.₃O₁.₅ on 4H-SiC(0001)", "method": "The line-up is the mean of 10 stacks in r²SCAN, and the insulator's edges are the median of 6 vibrating cells in dielectric-dependent PBE0. All were quenched with the learned potential PET-MAD. The channel's edges are HSE06's, with spin–orbit coupling. The code is our DFT code, but for the channel's lattice and spin–orbit shift and the permittivity, which are VASP's. The interfaces are abrupt, with no interlayer. A stack has a gap if r²SCAN gives it over 0.3 eV at its one k-point. The others are averaged in, and the barriers are unsound if they are the majority. The optical permittivity is from r²SCAN in VASP.", "check_against_measurements": {"summary": "Barriers for holes were compared with 18 photoemission values from three groups, mostly of simple oxides on GaN. A change of insulator within one group's values was 0.63 eV off, against 1.03 eV for predicting no change, but among the metal oxides alone it was hardly better than predicting no change. Barriers for electrons failed the same check (1.6 eV off, no better than no change), and oxynitrides, the interface's own dipole and the other properties are unchecked.", "properties": {"barrier for holes": {"bar": "missed, with an error in a change of 0.63 eV, where 0.5 was allowed and predicting no change gives 1.03", "least_change_taken_as_resolved": "0.65 eV"}}, "failed": {"barrier for electrons": "an error in a change of 1.63 eV, against a bar of 0.50 and 1.60 for predicting no change"}}, "known_limit": "Against 12 measured cases on GaN and SiC, ten of this method's conduction edges were within about 0.8 eV, as often high as low. MgO's was about 3 eV too low, and that of an oxide of Al and Ti 1.5 eV too high. So a change in the barrier for electrons between insulators was no better than predicting none.", "caveats": ["By our own rule, a cell is partly crystallised if its cations' strongest Bragg peak is over half a perfect crystal's. Glassy ones have 0.15 to 0.4 of it, and some lie between.", "The hybrid's gaps of these glasses can miss those of real films by about 2 eV either way. Silica's is 9.9 eV against a measured 8.9 (Afanas'ev and Stesmans, 2000), and MgO's barriers on GaN are 2.3 eV for holes and 0.1 for electrons, against a measured 1.2 and 2.8 (Supardan and colleagues, 2019)."], "percent_of_stacks_with_a_gap": 100.0, "channel_gap_ev": 3.137, "values": {"electron_barrier_ev": -0.237, "hole_barrier_ev": 2.165, "insulator_gap_ev": 5.065, "density_g_cm3": 5.318, "optical_permittivity": 3.57}, "standard_errors_of_sampling": {"electron_barrier_ev": 0.103, "hole_barrier_ev": 0.106, "insulator_gap_ev": 0.105, "density_g_cm3": 0.058, "optical_permittivity": 0.032}, "partly_crystallised_but_counted_with_the_rest": {"stacks": "0 of 10", "cells_of_the_glass": "0 of 6"}, "definitions": "The barrier for holes is the channel's valence edge less the insulator's, and that for electrons is the insulator's conduction edge less the channel's. By our own rule, the glass's valence edge passes over one filled level for every 20 anions, which in oxides usually puts it 0.2 to 0.7 eV under the highest, and with nitrogen can put it further. Its conduction edge passes over up to as many empty levels that are spread over fewer than ten atoms.", "run_times": ["r²SCAN and HSE06 on the channel's crystal in our DFT code (8 atoms): 8 s on 16 vCPUs (Intel Xeon).", "melt, quench and vibrations of the glass with PET-MAD, 6 runs (110 atoms): 2,266 to 2,457 s each on 4 vCPUs (AMD EPYC).", "r²SCAN relaxation of the glass in our DFT code, 6 runs (110 atoms): 172 to 294 s each on 16 vCPUs (AMD EPYC, Intel Xeon).", "levels of the glass in our DFT code, once with HSE06 and twice with dielectric-dependent PBE0, 6 runs (110 atoms): 344 to 837 s each on 16 vCPUs (AMD EPYC, Intel Xeon).", "melt and quench of the insulator on the channel with PET-MAD, 10 runs (280 atoms): 800 to 2,913 s each on 16 vCPUs (AMD EPYC).", "r²SCAN relaxation of the stack in our DFT code, 10 runs (376 atoms): 217 to 989 s each on 16 vCPUs (AMD EPYC, Intel Xeon)."]}